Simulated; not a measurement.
{"step": "OH* → H* + O*", "face": "Mo(110)", "about": "Part of a network of reactions for the thermal atomic layer deposition of Mo on itself. The slab was cut from the crystal at rev-vdW-DF2's lattice (a = 3.149 Å), and is 6.7 Å thick, with its lowest 50% of atoms held. In rev-vdW-DF2's tests of this slab with Cl, CO and an adatom, a finer k-mesh than the energies' moved an energy of adsorption by up to 0.03 eV (1.5%), a wider cell (where the site was the same) by 0.02 eV (0.8%), and more held layers by 0.02 eV (0.9%), where the percentages are of those energies' mean size. ", "method": "Plane-wave PAW DFT in our DFT code. rev-vdW-DF2 made the structures and vibrations, from starts that learned potentials proposed, and r²SCAN+rVV10, optB88-vdW and RPBE are single points on those structures. optB88-vdW is close kin to rev-vdW-DF2, so their agreement shows little, and RPBE has no dispersion, so it binds large fragments too weakly. A star marks what is adsorbed. Each fragment is alone in its cell on a clean face, where a film that grows is crowded and rough. Energies are electronic, with no zero-point energy unless they say so. The slab is Mo64, with its lowest 32 atoms held, in a cell of 1.12 nm² by 22.5 Å, with a dipole correction. Its k-mesh is 2×2 shifted for structures and 3×3 for energies, which are extrapolated from a Gaussian smearing of 0.2 eV. Each energy had a search for lower electronic states. rev-vdW-DF2's also tested for a magnet, and the other methods have spin only where it found one. Wavenumbers are with the slab held still, so by the reduced mass the stretch of a bond to one of its atoms is too low, by up to about half where that atom is much the lighter. Reactants and products are each at their lowest found, and apart, from runs that aren't among those timed here. Atoms count as bonded within 1.22 times the sum of their covalent radii plus 0.1 Å, and hollows of different stacking aren't told apart.", "search": "The learned potential PET-MAD began 18 scans and 40 guesses with the bonds half made, and refined the lowest, which it also tried at 24 other places. Another learned potential climbed from 32 copies of the lowest tops. DFT tried 1 of the lowest paths, and a lower one may exist. Moves between sites and conformers are taken to be faster than the step. One calculator jumped between all these structures, which is the likely cause of any warning on its trajectory's energy.", "known_errors": ["Against 15 barriers of small molecules on Ru, Rh, Ir and NiAl, derived from measurements (three are those of functionals that match molecular beams, one of them RPBE), the mean absolute error was 0.41 eV (46% of the mean size) in rev-vdW-DF2, 0.50 (55%) in r²SCAN+rVV10, 0.35 (39%) in optB88-vdW and 0.16 (18%) in RPBE. On average rev-vdW-DF2 put the 7 from the gas 0.56 eV (77%) too low, the 5 splittings on the surface 0.29 eV (31%) too low and the 3 recombinations 0.28 eV (22%) too high. In rev-vdW-DF2, 29 differences between them of over 0.2 eV (0.87 on average) were 58% off, and 86% had the right sign. So rev-vdW-DF2 missed our pass mark (0.2 eV and 25%, with differences under 50% off and 85% right in sign). RPBE met it. Trends between faces are barely tested. No measured case had a halogen, a precursor or a large ligand, or was on Mo or a silicide.", "A random 162 steps were searched again on PET-MAD alone, about three times as hard and from another seed. In rev-vdW-DF2 its top was over 0.1 eV lower (about 14% of a typical barrier) in 24, and that much higher in 11. Only 10 of the lower ones were converged saddles that lead to the products, and those were at most 0.5 eV lower.", "As a test of the program alone, VASP made r²SCAN+rVV10 single points on the same structures for 1099 steps of smaller fragments without spin. Its barriers differed from our DFT code's by a mean 0.004 eV (0.6% of their mean size), and by at most 0.03."], "outcome": "The top is a saddle that was converged on DFT's forces, with a negative curvature along its mode. DFT relaxations from its two sides gave the structures before and after it. Those could stop at 0.05 eV/Å, so either may be a shelf and no true minimum.", "top_above_the_reactants_eV": {"rev-vdW-DF2": 0.65, "r²SCAN+rVV10": 0.69, "optB88-vdW": 0.7, "RPBE": 0.64, "range": "0.06 eV, 9% of their mean size (0.05 eV without RPBE)"}, "reaction_energy_eV": {"rev-vdW-DF2": -1.12, "r²SCAN+rVV10": -1.17, "optB88-vdW": -1.12, "RPBE": -1.11, "range": "0.06 eV, 5% of their mean size (0.05 eV without RPBE)", "signs": "agree"}, "rates": {"about": "By transition-state theory, at kT/h over the highest in free energy of the top and the two sides, with no tunnelling, diffusion or count of equivalent paths. Where two fragments meet, a constant is per site, and is to be multiplied by both coverages. The adsorbate's atoms vibrate harmonically on a rigid slab, with imaginary modes and those under 50 cm⁻¹ raised to that, which understates the entropy of what is loosely bound.", "°C": [200, 300, 400], "forward": {"rev-vdW-DF2_zero_point_change_to_the_top_eV": -0.18, "rev-vdW-DF2_prefactor_over_the_top_at_300_°C_per_s": "1.1e+13", "log10_rate_constant_per_s": {"rev-vdW-DF2": [8.0, 8.9, 9.6], "r²SCAN+rVV10": [7.6, 8.6, 9.3], "optB88-vdW": [7.4, 8.5, 9.2], "RPBE": [8.1, 9.0, 9.7], "range": [0.7, 0.5, 0.5], "range_without_RPBE": [0.6, 0.4, 0.4]}}, "backward": {"rev-vdW-DF2_zero_point_change_to_the_top_eV": -0.07, "rev-vdW-DF2_prefactor_over_the_top_at_300_°C_per_s": "2.1e+13", "log10_rate_constant_per_s": {"rev-vdW-DF2": [-4.9, -1.6, 0.7], "r²SCAN+rVV10": [-5.9, -2.4, 0.0], "optB88-vdW": [-5.4, -2.1, 0.3], "RPBE": [-4.6, -1.4, 0.8], "range": [1.3, 1.0, 0.8], "range_without_RPBE": [1.0, 0.8, 0.7]}}}, "in_rev-vdW-DF2": {"apart": {"OH*": "O to 3 Mo", "H*": "H to 3 Mo", "O*": "O to 3 Mo"}, "along_the_path": {"before": {"eV_against_the_top_on_the_structures_mesh": -0.63, "parting_O1–H2_Å": 0.97, "bonded": "O to 3 Mo"}, "top": {"eV_against_the_top_on_the_structures_mesh": 0.0, "parting_O1–H2_Å": 1.16, "bonded": "O to 3 Mo; H to 2 Mo"}, "after": {"eV_against_the_top_on_the_structures_mesh": -1.15, "parting_O1–H2_Å": 2.1, "bonded": "O to 3 Mo; H to 1 Mo"}}, "at_the_top": {"bonds_to_the_slab_Å": {"O1–Mo(s)": [2.07, 2.24, 2.24], "H2–Mo(s)": [2.12, 2.13]}, "own_bonds_Å": {"O1–H2": 1.16}, "bader_charge_e": -0.86, "bader_charges_e": {"O1": -1.09, "H2": 0.23}, "work_function_eV": {"clean": 4.84, "with_it": 4.88}, "d_band_centre_of_the_bonded_atoms_when_clean_eV": -0.21, "largest_move_of_a_slab_atom_Å": 0.08, "wavenumbers_cm-1": "1055i 166 281 473 637 1230", "structure_Å": "O1 0.00 0.00 1.41; H2 -0.95 0.67 1.39; Mo(s) -1.56 -0.85 0.04; Mo(s) 0.29 1.76 0.04; Mo(s) 1.26 -0.89 0.03"}}, "run_times": ["a search for a fragment's poses with the learned potential PET-MAD (66 atoms): 62 s on 16 vCPUs (AMD EPYC).", "a search for a step's saddles with the learned potential PET-MAD (66 atoms): 422 s on 16 vCPUs (AMD EPYC).", "rev-vdW-DF2 search for a saddle and its ends in our DFT code, with the learned potential PET-MAD choosing the steps (66 atoms): 261 s on 16 vCPUs (AMD EPYC).", "rev-vdW-DF2 relaxation of a slab in our DFT code (64 atoms): 29 s on 16 vCPUs (AMD EPYC).", "rev-vdW-DF2 single point on a slab in our DFT code, with a search for lower electronic states, 3 runs (64 to 66 atoms): 19 to 318 s each on 16 vCPUs (AMD EPYC).", "r²SCAN+rVV10 single point on a slab in our DFT code, with a search for lower electronic states, 2 runs (64 to 66 atoms): 100 to 123 s each on 16 vCPUs (AMD EPYC).", "optB88-vdW single point on a slab in our DFT code, with a search for lower electronic states, 2 runs (64 to 66 atoms): 36 to 37 s each on 16 vCPUs (AMD EPYC).", "RPBE single point on a slab in our DFT code, with a search for lower electronic states, 2 runs (64 to 66 atoms): 30 to 32 s each on 16 vCPUs (AMD EPYC).", "searches for saddles and their ends with a learned potential, and not DFT (66 atoms): 20 s on one shared H100.", "rev-vdW-DF2 force constants of an adsorbate by finite differences in our DFT code (66 atoms): 128 s on 16 vCPUs (AMD EPYC)."]}